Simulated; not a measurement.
{"formula": "Sr2Pt4AgGa3", "space_group": "P-4m2", "property": "optical response and colour of a metal", "method": {"name": "r²SCAN", "program": "dft", "known_error": "In our tests on 21 metals, its reflectance near 633 nm missed the measured one by 4 percentage points in the median, but by 19 to 28 in copper, TiN and AuAl₂, and in an earlier test by 38 in VN."}, "notes": ["The spectrum is that of independent particles, without local fields or spin–orbit coupling. The free electrons' damping isn't calculated, but taken as 0.1 eV. The transitions between bands are smeared by 0.1 eV, and their lifetimes, which would smooth peaks and dips, are left out.", "A reflectance is a flat surface's at normal incidence, and the colour is that of its mirror reflection in daylight. They and ε are means over polarisations. The film is free-standing and has that mean ε, and the sunlight is AM1.5G. The sphere is far smaller than the wavelength, and a value for a range is a mean over photon energy.", "The lowest plasmon is taken as the first energy at which ε₁ rises through zero with an ε₂ under 2, or under 5 if that zero is sharp. The strongest peak of energy loss can lie far higher. Over 8 eV ε₁ often grazes zero, so the plasmon can be many eV wide, and another zero could have counted. Its energy hasn't been tested against measurement."], "values": {"unscreened_plasma_energy_of_free_electrons_eV": 3.84, "least_unscreened_plasma_energy_over_polarisations_eV": 3.65, "polarisation_of_plasmon_and_onset": "along c", "lowest_plasmon_eV": 12.5, "interband_onset_eV": null, "reflectance_percent": {"450 nm": 48, "550 nm": 56, "633 nm": 60, "650 nm": 61}, "permittivity_at_633_nm": {"ε1": -6.4, "ε2": 13}, "interband_ε2": {"0.5 eV": 93, "0.75 eV": 53, "1 eV": 40, "1.25 eV": 33, "1.5 eV": 23, "2 eV": 13, "3 eV": 9.4, "5 eV": 4.5}, "plasmonic_quality_−ε1/ε2_at_633_nm": 0.48, "colour_CIELAB": {"L*": 80, "a*": 0, "b*": 7, "C*": 7}, "sunlight_absorbed_by_an_opaque_piece_percent": 37, "daylight_through_a_10_nm_film_percent": 33, "width_of_hyperbolic_range_eV": 0.0, "absorption_of_a_small_sphere_in_water_um2_per_um3": {"400 to 700 nm": 24, "700 to 1350 nm": 5.0}, "mean_interband_ε2_from_800_to_2500_nm": 45}, "structure": {"cell": {"a": 4.237, "c": 11.074}, "sites": [["Sr", "2g", 0, 0.5, 0.2525], ["Pt", "1a", 0, 0, 0], ["Pt", "1b", 0.5, 0.5, 0], ["Pt", "2g", 0, 0.5, 0.6495], ["Ag", "1c", 0.5, 0.5, 0.5], ["Ga", "1d", 0, 0, 0.5], ["Ga", "2g", 0, 0.5, 0.8733]], "relaxed_in": "r²SCAN", "starting_structure": "a calculated one from the Alexandria database"}, "ground_state": {"method": "r²SCAN", "program": "dft", "energy_above_hull_meV_per_atom": 42, "magnetic_order": "none"}, "notes_on_the_results": {"notes": ["The free electrons' plasma energy is 3.84 eV (3.6 across c and 4.2 along c). The plasmon is given for light polarised along c, where the crystal conducts best. That polarisation's ε₁ first rises through zero at 4.11 eV, but with an ε₂ of 5.3 that is too damped to count as a plasmon. The lowest zero that is sharp, or has little loss, is the plasmon at 12.50 eV.", "For light polarised along c, the ε₂ of the transitions between bands is already over 1 at 0.3 eV, the lowest energy that is looked at, so no onset is given. A clear window, in which it stays under 1 just above the plasmon, is looked for only where the plasmon lies under 5 eV.", "At 633 nm, by axis, ε is −3.9 + 14i across c and −11 + 11i along c. Depending on the polarisation, it reflects 55% across c and 70% along c, a contrast of 15 points.", "The absorption of a small sphere of it in water has no strong, clear peak between 0.5 and 5 eV, but rises to 79 μm² per μm³ by 5 eV. The sphere's plasmon needs ε₁ near −3.5 and a small ε₂.", "From 5.73 eV to 7.11 eV, ε₁ is negative for one polarisation and positive for another, and that is the widest of several such stretches. But to count as hyperbolic it has to be larger in size than ε₂ in both, and no such range is 0.05 eV wide. Within that stretch it comes nearest at 6.70 eV, where ε is 0.53 + 3.3i across c and −0.51 + 3.2i along c."]}, "run_times": {"this_property": ["r²SCAN single point with independent-particle optics (10 atoms, 300 k-points, 75-point k-mesh for the optics, 167 bands, k·p interpolation between the k-points): 1.8 min on 4 vCPUs (AMD EPYC)."]}}